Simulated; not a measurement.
{"formula": "Y4AsP2S", "space_group": "P2/m", "property": "Bader charges", "method": {"name": "r²SCAN, with Bader's analysis of the density", "program": "our DFT code", "known_error": "In our tests on over 100 crystals, our DFT code's and VASP's mean charges of an element differed by 0.01 e in the median, and by about 0.3 e at most, in perchlorates, where our DFT code's match a calculation with all the electrons."}, "notes": ["A Bader charge is not an oxidation state: in a salt it's usually smaller, and in an alloy it also counts how the atoms share the space.", "Our own script averages the atoms' charges, and gives any maximum of the density on a bond between two like atoms of a non-metal or metalloid to those atoms.", "Electrons between the atoms, as in an electride, count as an atom's unless the density has a maximum there."], "structure": {"cell": {"a": 6.948, "b": 4.02, "c": 6.964, "beta": 109.42}, "sites": [["Y", "2m", 0.2465, 0, 0.7419], ["Y", "2n", 0.2519, 0.5, 0.2568], ["As", "1a", 0, 0, 0], ["P", "1f", 0, 0.5, 0.5], ["P", "1g", 0.5, 0, 0.5], ["S", "1e", 0.5, 0.5, 0]], "relaxed_in": "r²SCAN", "starting_structure": "a calculated one from the Alexandria database"}, "values": {"mean_charges_e": {"Y": 1.83, "As": -1.86, "P": -1.96, "S": -1.55}, "mean_basin_volumes_Å3": {"Y": 15.2, "As": 32.5, "P": 30.7, "S": 28.8}}, "ground_state": {"method": "r²SCAN", "program": "our DFT code", "energy_above_hull_meV_per_atom": 6, "magnetic_order": "none"}, "run_times": {"this_property": ["Our DFT code, r²SCAN single point with Bader charges (8 atoms, 432 k-points): 8 s on 16 vCPUs (AMD EPYC)."]}}